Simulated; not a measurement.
{"formula": "ZrGa", "space_group": "Cmcm", "property": "electric field gradients and quadrupole couplings", "method": {"name": "r²SCAN", "program": "dft", "known_error": "In our tests on 74 crystals, 83 quadrupole couplings of various elements lay typically 10% from the measured ones, and within 25% four times in five, though small ones can be far off."}, "notes": ["The gradients are for atoms at rest. Vzz is the tensor's principal value of largest size. A coupling is the size of eQVzz/h, for the isotope's tabulated quadrupole moment Q (Stone, IAEA, INDC(NDS)-0833, 2021)."], "caution": "Some of these results are doubtful; see the notes after them.", "structure": {"cell": {"a": 3.942, "b": 10.215, "c": 3.822}, "sites": [["Zr", "4c", 0, 0.1428, 0.25], ["Ga", "4c", 0, 0.4192, 0.25]], "relaxed_in": "r²SCAN", "starting_structure": "a calculated one from the Alexandria database"}, "values": {"sites": {"Zr": {"Vzz_1e21_V_per_m2": 1.95, "asymmetry": 0.66, "isotope": "91Zr", "quadrupole_coupling_size_MHz": 8.31, "highest_NQR_line_MHz": 2.33}, "Ga": {"Vzz_1e21_V_per_m2": 2.48, "asymmetry": 0.97, "isotope": "69Ga", "quadrupole_coupling_size_MHz": 10.3, "highest_NQR_line_MHz": 5.88}}}, "ground_state": {"method": "r²SCAN", "program": "dft", "energy_above_hull_meV_per_atom": 0, "magnetic_order": "none"}, "notes_on_the_results": {"notes": ["By Löwdin's projections, Ga's p orbital along the axis of Vzz holds 0.78 electrons, and the two across it 0.90 each on average. These counts move charge from anions to cations, so they compare only between sites with like neighbours, and to about 0.03 electron. In our tests an imbalance of under 0.2 electron followed the gradient poorly.", "At Zr, a coarser mesh of k-points may change the gradient by up to a quarter, or by 0.04 × 10²¹ V/m² where it is small.", "Where the asymmetry is near 1, Vzz's sign and axis say little."]}, "run_times": {"this_property": ["r²SCAN single point with electric field gradients, 2 runs (4 atoms): 11 s (5,400 k-points) and 24 s (13,068 k-points) on 16 vCPUs (AMD EPYC).", "r²SCAN single point (4 atoms, 2,880 k-points): 17 s on 4 vCPUs (AMD EPYC).", "Together these used 10 vCPU-minutes."]}}